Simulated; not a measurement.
{"title": "H₂O forming from OH and a neighbouring OH, on bare α-Al₂O₃(1-102) (after 2 HCl)", "sort": "an anion's removal by a neighbour's proton", "process": "chemical etching, by neutral molecules or atoms in a vacuum, with no ions, light or solvent", "equation": "*OH + *OH → *O + H₂O(g)", "notation": "A star marks an atom that is bound to the rest of the solid, a dot a dangling bond, and (g) one molecule or atom in the gas.", "surface": "bare α-Al₂O₃(1-102). The surface had already been through *Al + *O + HCl(g) → *Al–Cl + *O–H. Then came *Al + *O + HCl(g) → *Al–Cl + *O–H. Each earlier step gave the lowest such product that a search found, whatever its barrier. Their halogens were then tried in other places nearby, which gave no form over 0.1 eV lower.", "series": [{"series": "An anion takes a neighbour's proton and leaves (the earlier steps: 2 × HCl)", "what_changes": "the surface and its site", "here": "bare α-Al₂O₃(1-102); OH"}], "method": {"slab": "The slab was cut from the bulk crystal, with 3 layers of five planes, of which the lowest is held. Its back is bare and relaxed. For this record DFT relaxed all but the 50 held atoms of the slab's 154 (Al₆₀H₂O₉₀Cl₂), in a periodic cell of 10.80 by 11.29 Å at 87° (1.22 nm²) that is 25 Å high. The cell's sides and the held atoms' places were set beforehand, with our DFT code, another plane-wave PAW code.", "dft": "Plane-wave PAW DFT in VASP 6.6.1, with a cutoff of 500 eV, the Γ point alone, Gaussian smearing of 0.01 eV and a dipole correction. Each gas is one molecule in a box, at the same cutoff. The PAW datasets are VASP's Al, Cl_h, H_GW and O_GW_new, whose projectors are applied in real space on slabs. Structures were converged on r²SCAN+rVV10's own forces, to 0.03 eV/Å unless a doubt says otherwise, by our optimiser, in which a learned potential only chooses the next point. Each energy is then a single point from a fresh start, with its total moment held at a whole number. Where a closed shell on a slab had orbitals that polarise easily, or a narrow gap, a start with opposed moments was tried too, and a triplet if that won, if the gap was narrow or, in r²SCAN+rVV10, if one atom had filled and empty levels close together. A molecule with a small gap was tried at other total moments. Other methods began from r²SCAN+rVV10's moments, and on a slab kept an open shell's total. The lowest state is given, and that search can miss a lower one. The values in HSE06-D3(BJ), rev-vdW-DF2 and RPBE are such single points on r²SCAN+rVV10's structures, and not those methods' own minima or saddles. RPBE has no dispersion term, so can put a state that dispersion binds, as it does a large adsorbed molecule, far too high. Short launches in RPBE start each run, seed its spins, and print the charges of r²SCAN+rVV10's orbitals, which they then hold still. Their energies and forces, of which VASP can warn, aren't used. HSE06's exact exchange is on VASP's coarser grid (PRECFOCK = Fast), which by an estimate puts about 1% of such cases off by 0.02 to 0.05 eV, or over 10% of a small value.", "search": "Paths were searched with the potential PET-MAD (PET-MAD-S 1.6, learned from r²SCAN without spin), with D3(BJ) added. From 2 choices of reacting atoms it relaxed 97 poses with the bonds half made, tried to climb from 3 of them to saddles, and drove the bonds from 10 other starts, and found 13 paths, repeats included. 5 of the lowest paths were then tried in DFT. The record gives the lowest, preferring those without side reactions. Each saddle has a negative curvature in DFT, and was followed down on both sides. A lower path, or another reaction altogether, may exist. Beside those counts, a second search from 22 new starts, with another learned potential, offered DFT two further paths. The lowest product was also sought by a second search, from new starts.", "zero_point_terms": "They are harmonic, from the vibrations of 18 atoms at and around the reacting bonds, with all the others held. DFT's are from central differences of 0.03 Å, which soften the turning of an X–H, so that a free H₂'s or HF's reads up to about 200i cm⁻¹. "}, "known_errors": ["This sort of step hasn't been checked against measurements. Where 17 saddles from the same search were set against experiments, mostly for small molecules on silicon and metals, r²SCAN+rVV10's energy from the gas was off by 0.38 eV on average (70% of their mean size), and too low in 16. These checks, and any counts of repeated searches, are from calculations in our DFT code, another code. The quickest 26 of 28 steps that were searched afresh in both codes had the same sort of outcome, though in one a search found only a part of the path. Their r²SCAN+rVV10 barriers and other energies differed by a mean 0.018 eV (under 2%), and by at most 0.05 eV but for two reaction energies (0.13 and 0.28 eV), whose searches probably found different products. The other 2 weren't compared.", "In a random 44 steps with a whole barrier, a harder search from another seed moved that by a mean 0.04 eV (3%), and lowered no highest saddle by over 0.05 eV, but in two it found only a barrier 0.3 or 0.5 eV (5 or 48%) higher. Of eight with a partial or stray path, it lowered one by 1.05 eV (75% of those barriers' mean). Of 11 with no barrier, it gave a saddle in one. ", "Energies are electronic ones, extrapolated to no smearing, with no zero-point, thermal or entropy terms and no spin–orbit coupling. They hold for this slab and coverage, and the slab's size wasn't varied for this case.", "A surface that earlier steps prepared may not be in its lowest form. "], "reacting_bonds": {"mechanism_searched": "A proton moves from OH to OH, which leaves as H₂O.", "site_and_mechanism": "directly", "bonds_to_form": ["O146–H152"], "bonds_to_break": ["O141–H152"], "bonds_free_to_break_or_stay": ["O146–Al116", "O146–Al131", "O146–Al140"]}, "outcome": "One saddle was found on the path. The step's largest rise is from the surface before the step to the products apart.", "values": [{"quantity": "barrier", "definition": "The energy of the saddle less that of the surface before the step.", "eV": {"r²SCAN+rVV10": 1.55, "HSE06-D3(BJ)": 1.56, "rev-vdW-DF2": 1.43, "RPBE": 1.28}, "agreement": "The slab's 3 methods with dispersion span 0.13 eV, or 8% of r²SCAN+rVV10's value.", "zero_point_term_to_add_eV": {"r²SCAN+rVV10": -0.12}}, {"quantity": "reverse barrier", "definition": "The energy of the saddle less that of the path's end.", "eV": {"r²SCAN+rVV10": 0.08, "HSE06-D3(BJ)": 0.09, "rev-vdW-DF2": 0.05, "RPBE": 0.07}, "agreement": "The slab's 3 methods with dispersion span 0.04 eV.", "zero_point_term_to_add_eV": {"r²SCAN+rVV10": -0.09}}, {"quantity": "largest rise", "definition": "Each method's own largest rise from one state to a later one, between the reactants and the products, among the states that it calculated. In r²SCAN+rVV10 it's from the surface before the step to the products apart. In r²SCAN+rVV10 its surface after the step lies 1.16 eV above the lowest product found, so a better way to the gas may need up to that much less.", "eV": {"r²SCAN+rVV10": 4.06, "HSE06-D3(BJ)": 3.93, "rev-vdW-DF2": 3.7, "RPBE": 2.76}, "agreement": "The slab's 3 methods with dispersion span 0.36 eV, or 9% of r²SCAN+rVV10's value.", "zero_point_term_to_add_eV": {"r²SCAN+rVV10": -0.13}}, {"quantity": "reaction energy", "definition": "The energy of the products apart less that of the surface before the step. It's negative where the step releases energy. The surface after was relaxed from this path's end, and may not be in its lowest form.", "eV": {"r²SCAN+rVV10": 4.06, "HSE06-D3(BJ)": 3.93, "rev-vdW-DF2": 3.7, "RPBE": 2.76}, "agreement": "The slab's 3 methods with dispersion agree on the sign, and span 0.36 eV, or 9% of r²SCAN+rVV10's value. RPBE, without dispersion, has the same sign as r²SCAN+rVV10.", "zero_point_term_to_add_eV": {"r²SCAN+rVV10": -0.13}}, {"quantity": "reaction energy to the lowest product found", "definition": "The same equation's energy, to the lowest product of a separate search over sites and conformers, which a learned potential proposed and DFT relaxed. No path to that product was calculated. This case's series take this value. Its route or site: directly. In it Al116 is bonded to O91, O110, O125, O126 and O101; Al131 is bonded to O141, O121, O101, O126 and Cl153; Al140 is bonded to O145, O123, O129, O110 and Cl153; O141 is bonded to Al131, Al136 and Al111. The lowest product also has Al131–Cl153, Al133–Cl151 and Al140–Cl153 formed, and Al134–Cl151 and Al137–Cl153 parted, which its energy includes.", "eV": {"r²SCAN+rVV10": 2.9, "HSE06-D3(BJ)": 2.73, "rev-vdW-DF2": 2.68, "RPBE": 2.1}, "agreement": "The slab's 3 methods with dispersion agree on the sign, and span 0.22 eV, or 8% of r²SCAN+rVV10's value. RPBE, without dispersion, has the same sign as r²SCAN+rVV10."}, {"quantity": "reaction energy before anything leaves", "definition": "The energy of the path's end less that of the surface before the step.", "eV": {"r²SCAN+rVV10": 1.48, "HSE06-D3(BJ)": 1.47, "rev-vdW-DF2": 1.38, "RPBE": 1.21}, "agreement": "The slab's 3 methods with dispersion agree on the sign, and span 0.10 eV, or 7% of r²SCAN+rVV10's value. RPBE, without dispersion, has the same sign as r²SCAN+rVV10.", "zero_point_term_to_add_eV": {"r²SCAN+rVV10": -0.03}}, {"quantity": "desorption energy of what leaves", "definition": "The energy of the products apart less that of the path's end. It includes the surface's relaxation afterwards, and no barrier to it was searched for. In r²SCAN+rVV10 its surface after the step lies 1.16 eV above the lowest product found, so a better way to the gas may need up to that much less.", "eV": {"r²SCAN+rVV10": 2.58, "HSE06-D3(BJ)": 2.47, "rev-vdW-DF2": 2.32, "RPBE": 1.55}, "agreement": "The slab's 3 methods with dispersion agree on the sign, and span 0.26 eV, or 10% of r²SCAN+rVV10's value. RPBE, without dispersion, has the same sign as r²SCAN+rVV10.", "zero_point_term_to_add_eV": {"r²SCAN+rVV10": -0.1}}], "rate_constants": {"about": "log₁₀ of rates in s⁻¹ over one saddle at one site, by harmonic transition-state theory. Each takes its method's energies, and r²SCAN+rVV10's quantum vibrations of the atoms that the zero-point terms cover, with those under 50 cm⁻¹ raised to that. The spread is that of the methods with dispersion. It isn't the whole error, since tunnelling, other paths, anharmonic motion and the other atoms' entropy are left out. None is given where a barrier is too low for the theory, or from a molecule that the method binds by under 3kT. They haven't been checked against measurements, and aren't rates of growth or etching.", "tables": [{"of": "From the surface before the step over the saddle. The products lie above this saddle, so the whole step can be far slower.", "rates": [{"celsius": 25, "log10_per_second": {"r²SCAN+rVV10": -11.3, "HSE06-D3(BJ)": -11.4, "rev-vdW-DF2": -9.2, "RPBE": -6.7}, "spread_in_decades": 2.2}, {"celsius": 250, "log10_per_second": {"r²SCAN+rVV10": -0.6, "HSE06-D3(BJ)": -0.7, "rev-vdW-DF2": 0.6, "RPBE": 2.0}, "spread_in_decades": 1.3}, {"celsius": 600, "log10_per_second": {"r²SCAN+rVV10": 5.1, "HSE06-D3(BJ)": 5.0, "rev-vdW-DF2": 5.8, "RPBE": 6.6}, "spread_in_decades": 0.8}]}]}, "states": {"about": "All of these are r²SCAN+rVV10's, unless a key names another method. An atom's number is its place in the cell, and a bonded neighbour is any atom within about 1.3 times the sum of the covalent radii, which at a saddle can be a mere contact. Energies count from the surface before the step, with any arriving gas far away. An imaginary wavenumber is from DFT's curvature along a direction that the optimiser's model gave, so its size is roughly a lower limit. Stiff vibrations are the harmonic ones above 1300 cm⁻¹, of the atoms around the reacting bonds alone. A slab's gap and edges are those of the whole thin slab at its k-points, surface states and underside included, so they aren't the material's own. Where a molecule has no bound empty level, its LUMO is a state of its box. The dipole is the whole cell's, and is positive where its positive end is on top. Bader's charges are from VASP's smooth valence density, in basins that critic2 found, and in tests lay up to 0.23 e from those of our DFT code (about 6% of Si's, and 10% of H's). ", "in_order": [{"state": "the surface before the step", "is": "a minimum", "energy_eV": 0.0, "lengths_Å": {"O146–H152": 2.57, "O141–H152": 1.0, "O146–Al116": 2.21, "O146–Al131": 1.94, "O146–Al140": 1.87}, "stiff_vibrations_per_cm": [3144, 3159], "bonded_neighbours_Å": {"Al116": "O91 1.81, O125 1.82, O110 1.86, O126 1.94, O101 2.06, O146 2.21", "Al131": "O121 1.81, O101 1.83, O141 1.84, O126 1.86, O146 1.94", "Al140": "O145 1.81, O129 1.84, O110 1.85, O146 1.87, O123 1.89", "O141": "H152 1.00, Al131 1.84, Al136 2.00, Al111 2.16", "O146": "H154 1.00, Al140 1.87, Al131 1.94, Al116 2.21", "H152": "O141 1.00"}, "bader_charges_e": {"Al116": 2.5, "Al131": 2.5, "Al140": 2.5, "O141": -1.55, "O146": -1.56, "H152": 0.67}, "gap_eV": {"r²SCAN+rVV10": 4.72, "HSE06-D3(BJ)": 5.7}, "band_edges_from_the_vacuum_eV": {"r²SCAN+rVV10": {"highest_filled": -7.36, "lowest_empty": -2.64}, "HSE06-D3(BJ)": {"highest_filled": -8.18, "lowest_empty": -2.48}}, "dipole_e_Å": -0.6}, {"state": "the path's start", "is": "a minimum", "energy_eV": 0.0, "lengths_Å": {"O146–H152": 2.57, "O141–H152": 1.0, "O146–Al116": 2.22, "O146–Al131": 1.94, "O146–Al140": 1.88}}, {"state": "the saddle", "is": "a saddle", "energy_eV": 1.55, "lengths_Å": {"O146–H152": 1.13, "O141–H152": 1.38, "O146–Al116": 2.92, "O146–Al131": 2.48, "O146–Al140": 1.86}, "angles_deg": {"O141–H152–O146": 144, "Al116–O146–H152": 115, "Al131–O146–H152": 61, "Al140–O146–H152": 115}, "imaginary_wavenumber_per_cm": 650, "stiff_vibrations_per_cm": [1496, 1667, 3210], "bonded_neighbours_Å": {"Al116": "O91 1.77, O125 1.82, O110 1.84, O126 1.93, O101 2.03", "Al131": "O121 1.74, O141 1.76, O101 1.80, O126 1.82", "Al140": "O145 1.80, O129 1.84, O123 1.85, O146 1.86, O110 1.88", "O141": "Al131 1.76, Al136 2.00, Al111 2.04", "O146": "H154 0.99, H152 1.13, Al140 1.86", "H152": "O146 1.13"}, "bader_charges_e": {"Al116": 2.49, "Al131": 2.47, "Al140": 2.5, "O141": -1.58, "O146": -1.48, "H152": 0.67}, "gap_eV": {"r²SCAN+rVV10": 4.65, "HSE06-D3(BJ)": 5.51}, "dipole_e_Å": -0.7}, {"state": "the path's end", "is": "a minimum", "energy_eV": 1.48, "lengths_Å": {"O146–H152": 0.99, "O141–H152": 2.07, "O146–Al116": 3.1, "O146–Al131": 2.71, "O146–Al140": 1.87}, "stiff_vibrations_per_cm": [1566, 3007, 3264], "bonded_neighbours_Å": {"Al116": "O91 1.77, O125 1.82, O110 1.84, O126 1.93, O101 2.02", "Al131": "O141 1.73, O121 1.74, O101 1.81, O126 1.84", "Al140": "O145 1.80, O123 1.84, O129 1.84, O146 1.87, O110 1.87", "O141": "Al131 1.73, Al136 1.90, Al111 1.97", "O146": "H152 0.99, H154 1.01, Al140 1.87", "H152": "O146 0.99"}, "bader_charges_e": {"Al116": 2.49, "Al131": 2.47, "Al140": 2.5, "O141": -1.64, "O146": -1.48, "H152": 0.73}, "gap_eV": {"r²SCAN+rVV10": 4.67, "HSE06-D3(BJ)": 5.59}, "dipole_e_Å": -0.6}, {"state": "the surface after the step", "is": "a minimum", "bonded_neighbours_Å": {"Al116": "O91 1.76, O125 1.82, O110 1.86, O126 1.92, O101 2.01", "Al131": "O141 1.72, O121 1.74, O101 1.83, O126 1.84", "Al140": "O145 1.75, O129 1.77, O123 1.78, O110 1.84", "O141": "Al131 1.72, Al136 1.92, Al111 1.93"}, "bader_charges_e": {"Al116": 2.49, "Al131": 2.46, "Al140": 2.46, "O141": -1.64}, "gap_eV": {"r²SCAN+rVV10": 3.72, "HSE06-D3(BJ)": 4.71}, "band_edges_from_the_vacuum_eV": {"r²SCAN+rVV10": {"highest_filled": -7.57, "lowest_empty": -3.84}, "HSE06-D3(BJ)": {"highest_filled": -8.22, "lowest_empty": -3.51}}, "dipole_e_Å": -0.9}, {"state": "the leaving gas", "is": "a molecule of H₂O", "lengths_Å": {"O146–H152": 0.96}, "stiff_vibrations_per_cm": [1635, 3783, 3887], "bonded_neighbours_Å": {"O146": "H154 0.96, H152 0.96", "H152": "O146 0.96"}, "bader_charges_e": {"O146": -1.24, "H152": 0.61}, "homo_lumo_gap_eV": {"r²SCAN+rVV10": 7.2, "HSE06-D3(BJ)": 7.96}}]}, "structures": {"about": "Positions in Å of the reacting groups and the atoms that hold them, with the vacuum along +z. The minima and saddles are r²SCAN+rVV10's. The slab is periodic in its plane, so two bonded atoms may be printed a cell apart.", "the path's start": "O91 3.53 9.99 11.54; O101 3.00 12.21 12.91; O110 1.06 10.39 12.87; Al111 1.86 13.67 13.24; Al116 2.87 10.18 13.22; O121 5.38 13.08 14.06; O123 -1.23 10.82 14.05; O125 2.93 8.57 14.08; O126 4.58 10.59 14.05; O129 0.49 12.78 14.07; Al131 3.85 12.23 14.52; Al136 3.11 15.62 14.54; Al140 0.59 11.01 14.55; O141 2.94 13.71 15.11; O145 0.45 9.26 14.99; O146 2.36 11.15 15.14; H152 2.25 13.62 15.83; H154 2.66 10.50 15.84", "the saddle": "O91 3.54 9.98 11.51; O101 2.98 12.16 12.89; O110 1.08 10.41 12.92; Al111 1.85 13.66 13.29; Al116 2.88 10.15 13.15; O121 5.46 13.12 13.97; O123 -1.26 10.82 14.07; O125 2.92 8.59 14.09; O126 4.49 10.64 14.10; O129 0.44 12.77 14.06; Al131 3.95 12.36 14.39; Al136 3.09 15.54 14.60; Al140 0.50 11.01 14.60; O141 2.89 13.60 15.04; O145 0.44 9.26 15.00; O146 2.00 11.45 15.61; H152 2.22 12.56 15.66; H154 2.44 10.85 16.27", "the path's end": "O91 3.54 9.98 11.51; O101 2.98 12.16 12.89; O110 1.08 10.41 12.92; Al111 1.86 13.66 13.32; Al116 2.89 10.16 13.14; O121 5.46 13.13 13.96; O123 -1.28 10.81 14.06; O125 2.91 8.59 14.09; O126 4.46 10.66 14.14; O129 0.44 12.76 14.07; Al131 3.94 12.40 14.41; Al136 3.10 15.52 14.59; Al140 0.47 11.00 14.60; O141 2.91 13.66 14.98; O145 0.43 9.24 14.99; O146 1.85 11.38 15.79; H152 1.87 12.31 16.15; H154 2.35 10.71 16.36"}, "run_times": ["search for the lowest product with the learned potential PET-MAD and D3(BJ), 3 runs (152 to 154 atoms): 376 to 668 s each on 16 vCPUs (AMD EPYC).", "r²SCAN+rVV10 relaxation in VASP, with the learned potential PET-MAD choosing the steps, 15 runs (150 to 154 atoms): 244 to 874 s each on 32 vCPUs (AMD EPYC, Intel Xeon).", "r²SCAN+rVV10 single point in VASP, after a rough start in RPBE, 20 runs (150 to 154 atoms): 225 to 3,235 s each on 32 vCPUs (AMD EPYC, Intel Xeon).", "r²SCAN+rVV10 relaxation of a molecule in VASP, with the learned potential PET-MAD choosing the steps, 2 runs (2 to 3 atoms): 57 to 105 s each on 8 vCPUs (AMD EPYC).", "r²SCAN+rVV10 single point of a molecule in VASP, after a rough start in RPBE, 2 runs (2 to 3 atoms): 91 to 93 s each on 8 vCPUs (AMD EPYC).", "relaxations with the learned potential PET-MAD and D3(BJ), 3 runs (151 to 154 atoms): 167 to 567 s each on 8 vCPUs (AMD EPYC, Intel Xeon).", "search for the step's paths with the learned potential PET-MAD and D3(BJ) (154 atoms): 1,680 s on 16 vCPUs (AMD EPYC).", "starts for a second search with the learned potential PET-MAD and D3(BJ) (154 atoms): 587 s on 8 vCPUs (AMD EPYC).", "searches for saddles and their ends with a learned potential, and not DFT (154 atoms): 26 s on one shared H100.", "single points on a second search's paths with the learned potential PET-MAD and D3(BJ) (154 atoms): 66 s on 4 vCPUs (Intel Xeon).", "r²SCAN+rVV10 search for saddles and their ends in VASP, with the learned potential PET-MAD choosing the steps (154 atoms): 4,413 s on 32 vCPUs (AMD EPYC).", "first guesses at the step's saddles with the learned potential PET-MAD and D3(BJ) (154 atoms): 520 s on 16 vCPUs (AMD EPYC).", "relaxations with a learned potential, and not DFT (151 atoms): 10 s on one shared H100.", "checks of the proposed structures with the learned potential PET-MAD and D3(BJ) (154 atoms): 37 s on 8 vCPUs (Intel Xeon).", "rev-vdW-DF2 single point in VASP, after a rough start in RPBE, 5 runs (151 to 154 atoms): 244 to 658 s each on 16 vCPUs (AMD EPYC, Intel Xeon).", "RPBE single point in VASP, after a rough start in RPBE, 5 runs (151 to 154 atoms): 186 to 551 s each on 16 vCPUs (AMD EPYC, Intel Xeon).", "HSE06-D3(BJ) single point in VASP, after a rough start in RPBE, 5 runs (151 to 154 atoms): 356 to 587 s each on 32 vCPUs (AMD EPYC, Intel Xeon).", "rev-vdW-DF2 single point of a molecule in VASP, after a rough start in RPBE (3 atoms): 37 s on 8 vCPUs (AMD EPYC).", "RPBE single point of a molecule in VASP, after a rough start in RPBE (3 atoms): 17 s on 8 vCPUs (AMD EPYC).", "HSE06-D3(BJ) single point of a molecule in VASP, after a rough start in RPBE (3 atoms): 32 s on 8 vCPUs (AMD EPYC).", "r²SCAN+rVV10 force constants by finite differences in VASP, 4 runs (151 to 154 atoms): 6,017 to 8,747 s each on 32 vCPUs (AMD EPYC, Intel Xeon).", "r²SCAN+rVV10 force constants by finite differences in VASP (3 atoms): 364 s on 8 vCPUs (AMD EPYC)."]}